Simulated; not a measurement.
{"formula": "LiAcTh2N4", "space_group": "Cmcm", "property": "relaxed structure and formation energy", "method": {"name": "r²SCAN", "program": "our DFT code", "known_error": "On compounds other than oxides and halides in our tests, it missed measured formation enthalpies by 0.06 eV per atom and volumes by 1.6% on average."}, "notes": ["A learned potential took the relaxation's first steps, and DFT finished it. No distortion of lower symmetry was looked for, except any that an order of spins or orbitals brings, so the crystal may be unstable against one.", "The values with spin–orbit coupling rest on a further run, with no atom moved. All the others leave it out. In our tests on ThN and ThTe, the coupling raised the formation energy by 0.01 eV per atom in our DFT code, but by 0.06 and 0.03 in VASP.", "The hull is built from a list of measured and predicted phases of these elements, in the same method. Most of those were relaxed by a learned potential and then loosely by DFT, which in a few left the potential's cell as it was.", "In our tests the cohesive energies of Th to Cm missed by up to 1 eV per atom.", "A label such as N1 counts that element's sites, in the structure's order.", "The formation energy is relative to bcc Li, fcc Ac, fcc Th and N₂ molecules.", "Our list of phases has no other structure of this formula, so none was compared.", "With spin–orbit coupling a gap in r²SCAN is usually too narrow, so it needn't be nearer the real one than the gap without."], "structure": {"cell": {"a": 3.69, "b": 11.975, "c": 11.966}, "sites": [["Li", "4c", 0, 0.1666, 0.25], ["Ac", "4c", 0, 0.8982, 0.25], ["Th", "8f", 0, 0.3673, 0.5599], ["N", "4a", 0, 0, 0], ["N", "4c", 0, 0.5548, 0.25], ["N", "8f", 0, 0.2594, 0.1117]], "relaxed_in": "r²SCAN", "before_relaxation": {"source": "a calculated one from the Alexandria database", "space_group": "Cmcm", "cell": {"a": 3.697, "b": 12, "c": 11.993}, "sites": [["Li", "4c", 0, 0.1649, 0.25], ["Ac", "4c", 0, 0.8983, 0.25], ["Th", "8f", 0, 0.3673, 0.5596], ["N", "4a", 0, 0, 0], ["N", "4c", 0, 0.5535, 0.25], ["N", "8f", 0, 0.2588, 0.1111]]}}, "values": {"formation_energy_eV_per_atom": -1.559, "energy_above_hull_meV_per_atom": 0, "cohesive_energy_eV_per_atom": 6.08, "band_gap_eV": 0.87, "gap_is_direct": false, "least_direct_gap_eV": 1.17, "density_g_per_cm3": 9.47, "volume_Å3_per_atom": 16.52, "magnetic_order": "none", "formation_energy_with_spin_orbit_eV_per_atom": -1.559, "band_gap_with_spin_orbit_eV": 0.58, "least_direct_gap_with_spin_orbit_eV": 0.93, "dimensions_of_bonding": 3, "is_polar": false, "nearest_neighbours_Å": {"Li–N": 1.99, "Th–N": 2.43, "Ac–N": 2.63}, "neighbours": {"Li": "4 N (2 at 1.99 and 2 at 2.28 Å, the nearest two 112° apart) [LiN₄ tetrahedron, uneven bonds]", "Ac": "8 N (2 at 2.63, 4 at 2.98 and 2 at 3.23 Å, the nearest two 89° apart), 3 Li (1 at 3.22 and 2 at 3.33 Å), 2 Ac at 3.69 Å and 10 Th (2 at 3.91, 4 at 4.06 and 4 at 4.16 Å)", "Th": "6 N at 2.43 to 2.54 Å, 2 Li at 2.96 Å, 5 Th (1 at 3.49, 2 at 3.65 and 2 at 3.69 Å) and 5 Ac (1 at 3.91, 2 at 4.06 and 2 at 4.16 Å) [ThN₆ octahedron, angles 83 to 97°]", "N1": "4 Th at 2.54 Å and 2 Ac at 3.23 Å", "N2": "2 Li at 2.28 Å, 2 Th at 2.46 Å and 2 Ac at 2.63 Å", "N3": "1 Li at 1.99 Å, 3 Th (1 at 2.43 and 2 at 2.47 Å) and 2 Ac at 2.98 Å"}, "shortest_distances_of_other_pairs_Å": {"Li–Li": 3.69}, "lowest_mixture_of_other_formulas": [{"formula": "Th3N4", "space_group": "R-3m", "share_of_atoms": 0.438, "formation_energy_eV_per_atom": -1.84, "structure_is_from": "the Materials Project"}, {"formula": "Li2ThN2", "space_group": "P-3", "share_of_atoms": 0.312, "formation_energy_eV_per_atom": -1.214}, {"formula": "AcN", "space_group": "P6_3mc", "share_of_atoms": 0.25, "formation_energy_eV_per_atom": -1.291, "structure_is_from": "the Materials Project"}], "energy_above_that_mixture_meV_per_atom": -52}, "notes_on_the_results": {"notes": ["Through its 4 N, Li shares edges with 3 Ac and 4 Th, and corners with 2 Li (Li–N–Li 108°), 2 Ac and 2 Th. Through its 8 N, Ac shares faces with 2 Ac, edges with 3 Li and 10 Th, and corners with 2 Li, 2 Ac and 4 Th. Through its 6 N, Th shares edges with 2 Li, 5 Ac and 5 Th, and corners with 1 Li, 2 Ac and 3 Th (Th–N–Th 135 to 180°).", "The relaxed crystal is itself among the listed phases, one from Alexandria.", "Actinium and thorium have no stable isotopes, so this crystal is radioactive.", "No moments survive from a start with parallel spins.", "The band gap is indirect, from the zone-boundary point k = (0.5, 0.5, 0) to the zone-boundary point k = (0, 1, 0). The least direct gap lies at the zone-boundary point k = (0, 1, 0). Here k is in the reciprocal axes of the conventional cell.", "At its size, the gap in r²SCAN is typically 20 to 40% too narrow, by our tests, and can be under half the real one."]}, "run_times": {"relaxation_and_ground_state": ["The learned potential PET-MAD, first guess at the structure, which DFT may not use (16 atoms): 15 s on 4 vCPUs (AMD EPYC).", "Our DFT code, r²SCAN single point, 4 runs (16 atoms): from 30 s (81 k-points) to 89 s (48 k-points, spin-polarised) on 4 vCPUs (Intel Xeon), summing to 4.0 min.", "Our DFT code, r²SCAN relaxation (16 atoms, 80 k-points, 9 steps): 41 s on 16 vCPUs (AMD EPYC).", "Our DFT code, r²SCAN single point with band energies, 2 runs (16 atoms, 80 k-points): 7 s (bands at 39 k-points) and 15 s (bands at 119 k-points) on 16 vCPUs (AMD EPYC).", "Our DFT code, r²SCAN single point with band energies (16 atoms, 80 k-points, bands at 30 k-points): 49 s on 4 vCPUs (Intel Xeon).", "Our DFT code, r²SCAN+SOC single point with band energies, 2 runs (16 atoms, 81 k-points): 87 s (bands at 12 k-points) and 5.8 min (with a search for the band edges over many further k-points) on 16 vCPUs (Intel Xeon).", "Together these used 2.5 vCPU-hours."]}}